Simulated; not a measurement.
{"formula": "Al2Si2O5(OH)4", "space_group": "Cc", "property": "band gap under pressure", "method": {"name": "r²SCAN+rVV10, from cells of slightly less and more volume with the shape and atoms relaxed, at 0 K", "program": "dft", "known_error": "In our tests of r²SCAN on nine mostly stiff crystals without moments, the gap's dE/d ln V was on average 1.0 eV from the measured one and its dE/dP 7 meV per GPa, though a soft crystal's error per GPa can be many times that."}, "notes": ["Its molecules, chains or layers are only weakly bound to one another, so the modulus, and any slope per GPa, is rough.", "The remaining notes are on the crystal's structure and ground state.", "The gap in r²SCAN+rVV10 is typically 20 to 30% too narrow, by our tests."], "values": {"gap_slope_with_pressure_meV_per_GPa": 58.6, "gap_slope_with_log_volume_eV": -2.98, "least_direct_gap_slope_with_log_volume_eV": -2.13, "hydrostatic_bulk_modulus_GPa": 50.8}, "measured": ["Measured on Al2Si2O5(OH)4 (kaolinite, P1): bulk modulus 47.9 GPa.", "Measured on Al2Si2H4O9 (P1): bulk modulus 66.39 GPa (powder, synchrotron X-ray diffraction in a diamond anvil cell to 3 GPa)."], "structure": {"cell": {"a": 8.837, "b": 5.125, "c": 14.429, "beta": 98.96}, "sites": [["Al", "4a", 0, 0.0771, 0], ["Al", "4a", 0.1638, 0.4172, 0.5001], ["H", "4a", 0.0525, 0.4032, 0.1331], ["H", "4a", 0.2616, 0.0188, 0.5859], ["H", "4a", 0.3701, 0.4247, 0.1318], ["H", "4a", 0.4054, 0.1765, 0.9193], ["Si", "4a", 0.1009, 0.2414, 0.8079], ["Si", "4a", 0.2717, 0.2716, 0.3091], ["O", "4a", 0.0014, 0.2311, 0.4253], ["O", "4a", 0.0345, 0.3928, 0.0655], ["O", "4a", 0.1171, 0.2704, 0.9202], ["O", "4a", 0.1484, 0.5135, 0.7617], ["O", "4a", 0.1648, 0.1049, 0.5673], ["O", "4a", 0.21, -0.0153, 0.278], ["O", "4a", 0.3097, 0.3055, 0.4211], ["O", "4a", 0.3483, 0.4545, 0.0651], ["O", "4a", 0.4247, 0.3168, 0.261]], "relaxed_in": "r²SCAN+rVV10", "starting_structure": "a measured one from the Crystallography Open Database"}, "ground_state": {"method": "r²SCAN+rVV10", "program": "dft", "energy_above_hull_meV_per_atom": 9, "band_gap_eV": 5.84, "magnetic_order": "none"}, "notes_on_the_results": {"notes": ["With 2% less and more volume (steps of 0.02 in ln V), and the shape and atoms relaxed, the pressure changes by +1.03 and −1.00 GPa, which is a bulk modulus of 50.8 GPa. Each 1% of volume changes a by 0.28%, b by 0.22% and c by 0.65%, and the angles too.", "The r²SCAN+rVV10 gap changes by +61 meV when squeezed and by −58 meV when stretched, so dE/d ln V is −2.98 eV and dE/dP is 58.6 meV per GPa.", "The least direct gap changes by +44 meV when squeezed and by −41 meV when stretched, so its dE/d ln V is −2.13 eV and its dE/dP is 41.9 meV per GPa."]}, "run_times": {"this_property": ["r²SCAN+rVV10 relaxation in a fixed cell, 9 runs (34 atoms, 120 k-points): from 16 s (1 step) to 44 s (5 steps) on 16 vCPUs, summing to 4.9 min.", "r²SCAN+rVV10 single point with band energies, 3 runs (34 atoms, 30 k-points, bands at 38 k-points): 13 to 15 s each on 16 vCPUs (AMD EPYC), summing to 41 s.", "Together these used 89 vCPU-minutes."]}}